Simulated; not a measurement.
{"material": "amorphous SiO₂/largely crystalline HfO₂ with an oxide layer of 75% Lu and 25% Gd", "family": "dipole layers between amorphous silica and largely crystalline hafnia", "design": {"dopant": "Lu", "codopant": "Gd", "share": 25}, "added_cations_1e14_per_cm2": {"Gd": 1.81, "Lu": 5.44}, "method": "Learned potentials made this structure. NEP89 quenched the two films, and PET-MAD relaxed them, and then, with every mass set to 25 u, melted the middle of the stack at 5000 K, held it at 3200 K for 4.5 ps, cooled it to 1400 K in 9 ps and then to 100 K, and relaxed it. r²SCAN in VASP at 420 eV (PAW, Γ point, dipole correction) then relaxed it for up to 12 steps, towards 0.12 eV/Å. Atoms tagged 0 stayed where the potentials put them, and those tagged 2 moved as one body. A threshold shift is the vacuum step of a blank, which is the same stack with a layer of HfO₂, less this stack's. The learned potential is poor for open 4f shells, so it melted Y in place of Gd, and only the DFT relaxation tells the two apart. There Gd is trivalent, with its 4f electrons held in the core, so their levels are left out of the gap. Our DFT code has no PAW file of Eu, Gd or Yb with 4f in the core, so VASP calculated these cells. The undoped ones are our DFT code's.", "check_against_measurements": "This method missed its check: for six elements, differences between mean shifts were 0.32 V off, where 0.25 was allowed and predicting no change gives 0.44. That supports a large change's direction, and not its size. The other quantities are unchecked. Measured with Gd alone, in other stacks: about −0.35 V from a cap of unknown dose, though +0.11 V without the gate's silicon overlayer (Caraveo-Frescas et al., Applied Physics Letters, 2012). No measured shift was compared for Lu.", "limits": "There is no silicon channel, gate metal or fixed charge, and the layer was put at the interface by hand. The potentials have no explicit long-range electrostatics. PET-MAD's energies favour large dipoles more than r²SCAN's do, so it probably exaggerates differences between layers. The slab's free faces can set its gap. The melt's height is fixed by an assumed volume for each oxide, which the added thickness mostly repeats.", "note": "This is one small glass. Its step scatters from glass to glass by 0.6 to 1.2 V, depending on the layer, so only the mean of many is a prediction. A state's shares are of its weight inside VASP's PAW spheres, and another division would give other shares.", "zero_of_the_shifts": "The blank only adds HfO₂ to HfO₂, which should shift nothing, yet its vacuum step lies 0.26 ± 0.05 V from that of the stack with no layer, for an unknown cause. So the zero of these shifts is unsure by about that much, and those from the blank were mostly more negative than the measured ones.", "threshold_shift_of_all_cells_V": {"mean": -0.373, "standard_error": 0.072, "cells": 128, "mean_from_the_stack_with_no_layer": -0.108}, "r2SCAN": {"vacuum_step_hafnia_less_silica_eV": -1.476, "slab_gap_eV": 3.808, "highest_filled_state_shares": {"Si": 0.01, "O": 0.92, "Hf": 0.02, "Gd": 0.03, "Lu": 0.03}, "lowest_empty_state_shares": {"Si": 0.1, "O": 0.35, "Hf": 0.07, "Gd": 0.03, "Lu": 0.45}, "threshold_shift_V": 0.083, "largest_force_left_eV_per_angstrom": 0.347, "dopants": {"Gd": {"effective_coordination_number": 4.61, "oxygen_bond_angstrom": 2.224, "share_of_its_oxygens_on_Si": 0.25, "share_of_its_oxygens_on_Hf": 0.5}, "Lu": {"effective_coordination_number": 4.33, "oxygen_bond_angstrom": 2.129, "share_of_its_oxygens_on_Si": 0.43, "share_of_its_oxygens_on_Hf": 0.48}}, "Si_O_Si_bridges": 41, "oxygens_on_one_Si": 14, "O_O_bonds": 0}, "structure_from_the_learned_potentials": {"cell_angstrom": [10.5, 10.5, 29.0], "elements": "Si O O O O O O O O O Si Si O Si O O O O O Si O O Si Si Si O O Si O O O O O Si Si Si Si O O O Si O Si O O Si O Si O O O O O O O Si Si O O Si O Si Si O O Si O O O O O Si Hf Hf O Hf Hf O O O Hf O Hf O O O O O O O O O O O Hf Hf O O O O O O O O O O O Hf O O O Hf O Hf Hf O Hf O O Hf O Hf Hf O O Hf O O Hf O O Hf Hf O Hf O O O Hf O Hf O O Hf O Gd O Lu O O O O Lu Gd O Lu O O O O Lu Lu O Lu", "tags": "01001000000011111010000110011010001111010101011010101011001001100001111011121212221222222221112211222112122112121211121212221112211121211112122111111111111111111111", "positions_angstrom": [[1.001, 0.464, 6.155], [2.541, 0.279, 11.196], [0.733, 9.462, 5.528], [10.414, 1.648, 5.813], [1.913, 8.127, 10.809], [9.079, 9.995, 8.492], [3.467, 5.588, 7.367], [7.79, 6.24, 5.167], [2.524, 7.428, 5.542], [0.857, 7.606, 7.48], [3.625, 1.691, 6.618], [9.263, 5.832, 5.75], [2.387, 0.19, 13.956], [6.483, 5.66, 10.443], [3.492, 1.612, 19.888], [7.524, 6.084, 11.636], [0.345, 6.349, 9.68], [1.061, 4.887, 7.716], [1.043, 2.713, 15.653], [0.24, 6.236, 8.11], [2.949, 3.075, 7.105], [9.174, 3.035, 7.846], [0.988, 7.881, 5.877], [8.931, 5.562, 12.382], [3.44, 4.503, 10.989], [4.939, 6.402, 5.219], [7.831, 2.153, 5.789], [2.11, 3.892, 16.072], [10.368, 9.994, 10.607], [4.55, 7.909, 7.299], [4.959, 1.489, 10.241], [6.599, 3.22, 7.846], [0.977, 0.293, 7.761], [2.572, 4.368, 7.979], [8.202, 2.524, 11.717], [10.43, 0.285, 9.046], [1.156, 6.68, 11.043], [7.744, 9.551, 10.5], [10.41, 6.859, 5.157], [10.37, 6.375, 12.031], [3.802, 6.824, 6.334], [7.925, 2.409, 10.115], [9.294, 2.764, 6.223], [7.53, 4.815, 9.512], [5.089, 1.95, 5.951], [8.957, 10.088, 11.5], [2.969, 4.104, 9.495], [7.906, 3.385, 8.824], [3.109, 3.174, 11.888], [3.947, 0.714, 7.852], [0.32, 10.291, 16.306], [9.305, 6.053, 7.374], [0.294, 1.744, 9.648], [6.349, 5.993, 7.329], [2.411, 5.696, 11.421], [3.683, 9.665, 13.872], [7.565, 9.588, 8.823], [6.233, 4.165, 5.392], [3.645, 8.566, 15.069], [6.339, 5.727, 5.722], [6.504, 0.295, 8.597], [4.904, 0.363, 9.118], [3.099, 9.27, 11.004], [2.498, 0.951, 5.707], [7.126, 8.416, 7.804], [6.422, 2.822, 6.26], [9.533, 4.225, 5.497], [8.754, 5.788, 13.925], [5.883, 6.946, 9.621], [9.03, 3.916, 12.023], [4.255, 9.469, 9.82], [5.906, 7.376, 8.034], [10.47, 0.139, 18.281], [8.892, 2.776, 19.644], [5.595, 6.505, 18.7], [8.839, 7.005, 23.414], [5.236, 8.148, 19.782], [1.835, 8.259, 21.83], [5.337, 3.866, 18.0], [1.838, 0.285, 22.025], [3.588, 9.671, 22.314], [5.338, 8.259, 21.832], [3.689, 5.473, 18.535], [0.091, 5.855, 23.838], [3.588, 3.048, 23.785], [8.838, 5.533, 22.028], [0.088, 8.295, 23.787], [5.336, 3.009, 21.828], [7.084, 3.047, 23.784], [7.087, 8.298, 23.789], [3.589, 0.608, 23.838], [3.625, 9.429, 20.18], [3.617, 4.117, 20.147], [7.048, 9.163, 20.158], [3.588, 4.42, 22.314], [0.088, 9.67, 22.316], [0.11, 1.638, 19.831], [0.155, 4.136, 20.081], [0.089, 3.047, 23.783], [7.087, 0.608, 23.843], [1.838, 3.01, 21.829], [8.716, 9.374, 18.118], [0.138, 9.475, 20.039], [3.589, 5.858, 23.841], [5.02, 0.19, 13.726], [8.837, 8.26, 21.832], [5.34, 0.284, 22.024], [1.799, 0.919, 15.769], [3.691, 0.615, 16.428], [5.337, 5.534, 22.025], [5.294, 9.221, 18.034], [7.088, 9.67, 22.318], [2.222, 3.878, 17.817], [1.84, 7.005, 23.412], [5.352, 2.713, 19.765], [3.536, 3.33, 15.531], [7.188, 0.302, 18.122], [8.837, 0.283, 22.029], [8.909, 1.387, 18.034], [5.339, 1.755, 23.412], [7.01, 4.138, 20.133], [8.838, 1.756, 23.414], [5.338, 7.005, 23.414], [7.086, 5.858, 23.838], [1.868, 6.391, 18.343], [3.53, 0.109, 18.437], [7.156, 1.58, 19.797], [0.089, 0.608, 23.839], [1.839, 1.757, 23.412], [8.77, 4.051, 18.066], [0.062, 6.984, 19.987], [1.827, 7.936, 19.728], [7.087, 4.421, 22.313], [5.295, 1.265, 18.279], [0.089, 4.421, 22.313], [1.773, 1.207, 18.028], [7.022, 8.689, 15.254], [6.874, 0.974, 16.183], [8.926, 8.191, 19.748], [1.841, 5.535, 22.022], [7.069, 5.162, 18.154], [3.584, 8.298, 23.784], [8.837, 3.009, 21.83], [1.809, 2.76, 19.611], [8.638, 9.544, 12.962], [5.39, 7.714, 16.34], [3.84, 6.298, 16.717], [10.34, 5.608, 18.367], [6.888, 2.164, 12.611], [2.137, 9.036, 18.042], [3.576, 6.9, 20.039], [1.556, 5.311, 15.635], [4.768, 1.799, 12.179], [8.626, 7.189, 15.448], [10.298, 7.096, 16.767], [1.11, 1.659, 11.488], [8.31, 6.555, 18.874], [3.755, 8.863, 12.441], [5.083, 4.872, 11.0], [9.274, 1.271, 11.953], [1.926, 7.272, 16.324], [7.13, 10.469, 14.275], [6.993, 6.078, 16.386], [5.084, 2.236, 16.393]]}, "structure_after_r2SCAN": {"cell_angstrom": [10.5, 10.5, 29.0], "elements": "Si O O O O O O O O O Si Si O Si O O O O O Si O O Si Si Si O O Si O O O O O Si Si Si Si O O O Si O Si O O Si O Si O O O O O O O Si Si O O Si O Si Si O O Si O O O O O Si Hf Hf O Hf Hf O O O Hf O Hf O O O O O O O O O O O Hf Hf O O O O O O O O O O O Hf O O O Hf O Hf Hf O Hf O O Hf O Hf Hf O O Hf O O Hf O O Hf Hf O Hf O O O Hf O Hf O O Hf O Gd O Lu O O O O Lu Gd O Lu O O O O Lu Lu O Lu", "tags": "01001000000011111010000110011010001111010101011010101011001001100001111011121212221222222221112211222112122112121211121212221112211121211112122111111111111111111111", "positions_angstrom": [[1.001, 0.464, 6.155], [2.438, 0.222, 10.871], [0.733, 9.462, 5.528], [10.414, 1.648, 5.813], [1.978, 8.083, 10.785], [9.079, 9.995, 8.492], [3.467, 5.588, 7.367], [7.79, 6.24, 5.167], [2.524, 7.428, 5.542], [0.857, 7.606, 7.48], [3.625, 1.691, 6.618], [9.263, 5.832, 5.75], [2.44, 0.511, 13.652], [6.494, 5.649, 10.433], [3.535, 1.868, 19.591], [7.56, 6.065, 11.601], [0.345, 6.345, 9.682], [1.061, 4.887, 7.716], [1.166, 2.976, 15.319], [0.24, 6.236, 8.11], [2.949, 3.075, 7.105], [9.174, 3.035, 7.846], [0.988, 7.881, 5.877], [8.971, 5.532, 12.346], [3.44, 4.51, 10.975], [4.939, 6.402, 5.219], [7.831, 2.153, 5.789], [2.237, 4.152, 15.747], [10.379, 9.882, 10.571], [4.55, 7.909, 7.299], [4.95, 1.443, 10.28], [6.599, 3.22, 7.846], [0.977, 0.293, 7.761], [2.572, 4.368, 7.979], [8.313, 2.518, 11.667], [10.448, 0.253, 9.066], [1.169, 6.678, 11.033], [7.744, 9.536, 10.507], [10.41, 6.859, 5.157], [10.392, 6.399, 12.042], [3.802, 6.824, 6.334], [7.941, 2.39, 10.097], [9.294, 2.764, 6.223], [7.536, 4.811, 9.5], [5.089, 1.95, 5.951], [9.009, 10.007, 11.48], [2.989, 4.108, 9.485], [7.906, 3.385, 8.824], [3.114, 3.167, 11.848], [3.947, 0.714, 7.852], [0.341, 10.585, 16.026], [9.305, 6.053, 7.374], [0.252, 1.702, 9.724], [6.349, 5.993, 7.329], [2.418, 5.688, 11.416], [3.716, 9.934, 13.692], [7.565, 9.588, 8.823], [6.233, 4.165, 5.392], [3.566, 8.867, 14.905], [6.339, 5.727, 5.722], [6.504, 0.295, 8.597], [4.913, 0.356, 9.106], [3.12, 9.276, 10.868], [2.498, 0.951, 5.707], [7.126, 8.416, 7.804], [6.422, 2.822, 6.26], [9.533, 4.225, 5.497], [8.705, 5.729, 13.879], [5.863, 6.921, 9.621], [9.143, 3.908, 11.933], [4.304, 9.422, 9.722], [5.906, 7.376, 8.034], [10.517, 0.389, 18.012], [8.951, 3.018, 19.361], [5.644, 6.755, 18.418], [8.895, 7.23, 23.114], [5.276, 8.389, 19.506], [1.891, 8.484, 21.529], [5.413, 4.112, 17.709], [1.894, 0.509, 21.724], [3.644, 9.896, 22.013], [5.394, 8.484, 21.531], [3.732, 5.717, 18.258], [0.147, 6.08, 23.537], [3.644, 3.273, 23.484], [8.894, 5.757, 21.728], [0.144, 8.52, 23.486], [5.392, 3.233, 21.528], [7.14, 3.272, 23.484], [7.143, 8.522, 23.489], [3.645, 0.833, 23.538], [3.682, 9.678, 19.898], [3.676, 4.363, 19.857], [7.098, 9.414, 19.864], [3.644, 4.645, 22.013], [0.144, 9.895, 22.016], [0.174, 1.885, 19.537], [0.222, 4.374, 19.786], [0.144, 3.272, 23.482], [7.143, 0.833, 23.542], [1.894, 3.235, 21.528], [8.782, 9.631, 17.853], [0.189, 9.72, 19.764], [3.645, 6.082, 23.54], [5.086, 0.416, 13.603], [8.893, 8.484, 21.531], [5.396, 0.508, 21.724], [1.847, 1.181, 15.537], [3.752, 0.88, 16.17], [5.393, 5.759, 21.724], [5.336, 9.492, 17.796], [7.143, 9.895, 22.018], [2.344, 4.115, 17.492], [1.895, 7.229, 23.111], [5.41, 2.968, 19.479], [3.677, 3.587, 15.209], [7.244, 0.545, 17.894], [8.893, 0.508, 21.728], [8.951, 1.632, 17.786], [5.394, 1.98, 23.111], [7.056, 4.381, 19.848], [8.894, 1.98, 23.113], [5.393, 7.23, 23.114], [7.142, 6.083, 23.538], [1.898, 6.619, 18.073], [3.582, 0.364, 18.171], [7.21, 1.832, 19.534], [0.144, 0.832, 23.538], [1.895, 1.982, 23.111], [8.822, 4.309, 17.802], [0.109, 7.245, 19.693], [1.87, 8.179, 19.441], [7.142, 4.646, 22.013], [5.354, 1.513, 18.027], [0.145, 4.645, 22.012], [1.82, 1.467, 17.736], [7.034, 8.962, 15.041], [6.93, 1.213, 15.956], [8.977, 8.439, 19.467], [1.897, 5.76, 21.721], [7.128, 5.424, 17.874], [3.64, 8.523, 23.483], [8.893, 3.234, 21.529], [1.858, 3.013, 19.309], [8.758, 9.43, 12.953], [5.448, 7.966, 16.125], [3.865, 6.539, 16.46], [10.365, 5.863, 18.113], [7.001, 2.273, 12.607], [2.17, 9.302, 17.778], [3.623, 7.161, 19.732], [1.704, 5.572, 15.283], [4.922, 2.038, 12.147], [8.731, 7.516, 15.034], [10.347, 7.279, 16.469], [1.253, 1.638, 11.495], [8.355, 6.785, 18.66], [3.83, 9.057, 12.317], [5.107, 4.813, 11.015], [9.271, 1.196, 11.961], [1.963, 7.492, 16.066], [7.242, 10.708, 14.11], [7.115, 6.4, 16.16], [5.159, 2.466, 16.143]]}, "run_times": ["melt and quench of 2 cells with the learned potential PET-MAD, 64 runs (164 atoms): 4,223 to 5,994 s each on 4 vCPUs (AMD EPYC).", "r²SCAN relaxation in VASP, 128 runs (164 atoms): 2,207 to 19,687 s each on 16 vCPUs (AMD EPYC, Intel Xeon).", "HSE06 single point in VASP, 4 runs (164 atoms): 1,446 to 2,193 s each on 16 vCPUs (AMD EPYC)."]}